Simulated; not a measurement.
{"formula": "CaCuSb", "space_group": "P6_3/mmc", "property": "point defect", "of": {"defect": "La on Ca's site"}, "method": {"name": "r²SCAN supercell at one k-point, searched from several starting structures in PBEsol, corrected for its size, and set against HSE06's band edges", "program": "VASP 6.6.1, with our DFT code for the band edges and the permittivity, and pydefect 0.10.1 for the correction", "known_error": "Twenty donors' levels were 0.15 eV from measured ones on average, but the seven deeper than 0.1 eV were 0.4 off and the worst 1.4; formation energies were 0.5 eV off for Schottky and Frenkel pairs, nearly all in halides, and a like calculation of neutral oxygen vacancies was 0.8 eV off; those tests had no host whose gap r²SCAN closes."}, "notes": ["Charges from +1 to −3 were calculated, in a supercell of 48 atoms whose images lie 11.3 Å apart. There, at one mean-value k-point, away from Γ, VASP relaxed 18 defect structures with PBEsol, and then, with r²SCAN, the best at each charge that the defect held. A relaxation stops, often at its first step in the second functional, once it is predicted to gain under 4 meV more in the first or 8 meV in the second, and that gain is counted. One that runs out of steps may have up to 50 meV left. The size correction (after Kumagai and Oba) uses a static permittivity of 18 to 24 by axis, from our DFT code's perturbation theory with r²SCAN. That functional gives this crystal next to no gap, so the permittivity is a rough one, from a coarse k-mesh that avoids the points of high symmetry, and with the response to a field in HSE06.", "Only the nearest neighbours are listed, so longer bonds may be left out."], "caution": "Some of these results are doubtful; see the notes after them.", "structure": {"cell": {"a": 4.432, "c": 8.241}, "sites": [["Ca", "2a", 0, 0, 0], ["Cu", "2c", "1/3", "2/3", 0.25], ["Sb", "2d", "1/3", "2/3", 0.75]], "relaxed_in": "r²SCAN", "starting_structure": "a measured one from the Crystallography Open Database"}, "values": {"host_band_gap_eV": 0.29, "stable_charges": [1, 0], "transition_levels": [{"charges": "+1/0", "above_valence_band_eV": null, "below_conduction_band_eV": null}], "formation_energy_with_fermi_level_at_valence_band_top_eV": {"+1": 0.74, "0": null}, "formation_energy_with_fermi_level_in_mid_gap_eV": null, "growth_for_these_energies": {"favours_the_defect": "most", "chemical_potentials_from_elements_at_0_K_eV": {"La": -2.14, "Ca": -1.45}, "in_equilibrium_with": ["elemental Cu", "solid LaSb from the Materials Project"]}, "unpaired_electrons": {"+1": 0, "0": 1}}, "ground_state": {"method": "r²SCAN", "program": "our DFT code", "energy_above_hull_meV_per_atom": 0, "magnetic_order": "none"}, "notes_on_the_results": {"notes": ["Aligned by the mean electrostatic potential, HSE06's valence-band top lies 0.22 eV below r²SCAN's, and its conduction-band bottom 0.09 eV above r²SCAN's, whose bands overlap by 0.01 eV with the supercell's settings. Since its bands meet or nearly do, r²SCAN's edges needn't be the same states as HSE06's, so whatever rests on them is rough. Spin–orbit coupling is left out, and may narrow that gap by up to a few tenths of an eV. Unless it is said below, a deep level stays put while those edges move, so its depth changes by that edge's shift.", "At a charge of 0 the electron has a wide orbital made of the band's own states, so that electron's energy is counted from the conduction-band bottom, and moves with it from r²SCAN to HSE06.", "At a charge of +1, it has 6 Cu at 3.29 Å, 6 Sb at 3.29 Å and 8 Ca at 4.13 to 4.46 Å, where Ca had 6 Cu at 3.29 Å, 6 Sb at 3.29 Å and 8 Ca at 4.12 to 4.43 Å. At a charge of 0, with one unpaired electron and 31% of the atoms' spin on one La, it has 6 Cu at 3.27 Å, 6 Sb at 3.28 to 3.32 Å and 8 Ca at 4.15 to 4.44 Å, where Ca had 6 Cu at 3.29 Å, 6 Sb at 3.29 Å and 8 Ca at 4.12 to 4.43 Å.", "Where La has a partly filled d or f shell, its levels are less sure, since r²SCAN misplaces such a shell. At a charge of −1 the extra electrons spread widely from each of the search's usual starting structures that settled in PBEsol, whose conduction band lies too low. So four distorted starting structures were relaxed again at a k-point where that band lies 0.10 eV higher. The lowest structure that kept those electrons localised gave no such state back at the usual k-point, with its atoms held. A DX centre isn't ruled out.", "These further numbers aren't settled. A state at a charge of −1 isn't counted, since a carrier is too loosely held for this method to be trusted on its energy. If it is counted, then by r²SCAN's own states, at +1, 0, −1, −2 and −3, (0/−1) lies 0.00 eV below the conduction-band bottom. A carrier in a wide orbital is counted from its band edge there, and moves with it from r²SCAN to HSE06. The energy of so spread an electron depends on the cell. At its one k-point, the perfect crystal's lowest empty level lies 0.19 eV above the conduction-band bottom.", "At a charge of 0 the electron settles on La, whose empty 4f levels r²SCAN puts too low, so that charge's energy and levels aren't settled.", "These numbers aren't settled, and are only for information. With the Fermi level at the valence-band top, the formation energy came out at 0.88 eV at a charge of 0. Counted from the valence-band top, the runs put the level (+1/0) at 0.14 eV. In mid-gap the formation energy came out at 0.88 eV.", "With the Fermi level at the valence-band top, the formation energy is 1.71 eV at a charge of −2 and 2.44 eV at −3. By these runs those charges are never stable, and in a larger cell the defect may not keep them.", "The remaining notes are on the crystal's structure and ground state.", "The ground state's bands, in r²SCAN, touch or overlap only slightly, and that functional can close a real gap.", "Spin–orbit coupling takes the ground state's density of states at the Fermi level from 0.02 to 0.06 per eV per atom."]}, "run_times": {"this_property": ["Our DFT code, r²SCAN single point (6 atoms, 75 k-points): 5 s on 4 vCPUs (AMD EPYC).", "Our DFT code, HSE06 single point with band energies (6 atoms, 144 k-points, bands at 1 k-point): 30 s on 16 vCPUs (AMD EPYC).", "Our DFT code, r²SCAN single point with band energies (6 atoms, 196 k-points, bands at 4 k-points): 7 s on 4 vCPUs (AMD EPYC).", "Our DFT code, r²SCAN DFPT permittivity and Born charges with their ground state, stopped by an error (6 atoms, 75 k-points): 73 s on 16 vCPUs (AMD EPYC).", "Our DFT code, HSE06 DFPT permittivity and Born charges with their ground state (6 atoms, 75 k-points): 12 min on 16 vCPUs (AMD EPYC).", "Our DFT code, r²SCAN DFPT Γ-point phonons with their ground state (6 atoms, 75 k-points): 8.6 min on 4 vCPUs (AMD EPYC).", "pydefect, finite-size charge corrections, 21 runs: 2 to 3 s each on 4 vCPUs (AMD EPYC), summing to 46 s.", "Its runs, timed or not, include those on the perfect crystal, and any on an element, but not those behind its hull of competing phases."]}}